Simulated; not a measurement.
{"formula": "Cu5SnP", "space_group": "P4/mmm", "property": "orbital make-up of the electronic states", "method": {"name": "r²SCAN, with Löwdin's projections of the states", "program": "our DFT code", "known_error": "In our tests on 61 crystals, our DFT code and VASP agreed within 0.05 eV on a centre and 1 point on a share nine times in ten, but another choice of orbitals often changes a share by 10 to 60% of itself, and typically moves a centre by 0.1 eV, or by 0.3 for an early metal's d and 0.7 for a metal's p."}, "notes": ["Our DFT code projects the states on free atoms' orbitals, made orthogonal by Löwdin's method, and our own script averages over energy, so counts and shares are approximate.", "A shell's centre is the mean energy of the middle 80% of its filled states, over all its element's atoms, and its marks are the means around their 10% and 90% points. Its count includes its share of the bonds, so a formally empty shell has one too.", "Energies are from the Fermi level, and states are counted down to −12 eV, or −17 for Sn 5s, Sn 5p and P 3p. A shell may have gaps between its marks, so its centre is a mean and needn't be a level. Weight in a distant band can pull a mark far out, and the centre too.", "Densities of states are of both spins, and are converged to about 5%, except beside narrow peaks and in dips. Those at the Fermi level are averaged over about 0.1 eV, so beside a steep edge they take in its tail.", "The rest of the states lies in shells that aren't named, such as most elements' outer s, or in no orbital, as between the atoms. Most metals' empty p shells aren't projected on, so their neighbours' counts and shares take in part of that weight.", "These states are calculated without spin–orbit coupling, which would split Sn 5p.", "The remaining notes are on the crystal's structure and ground state.", "r²SCAN puts grey tin, the reference for Sn, about 0.1 eV per atom too far below white tin, the metal (against the real difference in Mehl et al., arXiv:2010.07168). So a metal's formation energy can be about 0.1 eV too high for each Sn atom, as our fit to measured intermetallics also finds, with a wide scatter. That changes its energy above the hull only where elemental Sn is a competing phase."], "structure": {"cell": {"a": 3.926, "c": 6.275}, "sites": [["Cu", "1a", 0, 0, 0], ["Cu", "4i", 0, 0.5, 0.2944], ["Sn", "1c", 0.5, 0.5, 0], ["P", "1b", 0, 0, 0.5]], "relaxed_in": "r²SCAN", "starting_structure": "a calculated one from the Open Quantum Materials Database"}, "values": {"filled_shells": {"Cu 3d": {"electrons_per_atom": 9.7, "centre_eV": -3.48, "lower_mark_eV": -4.8, "upper_mark_eV": -2.4}, "Sn 5s": {"electrons_per_atom": 1.5, "centre_eV": -8.32, "lower_mark_eV": -10.4, "upper_mark_eV": -1.8}, "Sn 5p": {"electrons_per_atom": 3.5, "centre_eV": -3.95, "lower_mark_eV": -7.1, "upper_mark_eV": -0.7}, "P 3p": {"electrons_per_atom": 4.3, "centre_eV": -4.9, "lower_mark_eV": -7.2, "upper_mark_eV": -0.9}}, "states_at_the_fermi_level_per_eV_per_atom": 0.25, "mean_states_per_eV_per_atom_in_ranges_from_the_fermi_level": {"−1.5 to 0 eV": 0.38, "−0.3 to 0 eV": 0.27, "0 to 0.3 eV": 0.23, "0 to 1.5 eV": 0.2}, "shares_at_the_fermi_level_percent": {"Cu 3d": 31, "Sn 5p": 27, "P 3p": 22, "Sn 5s": 4, "the rest": 15}, "states_at_the_fermi_level_per_eV_per_atom_of_its_element": {"Cu 3d": 0.11, "Sn 5s": 0.078, "Sn 5p": 0.46, "P 3p": 0.38}}, "ground_state": {"method": "r²SCAN", "program": "our DFT code", "energy_above_hull_meV_per_atom": 43, "magnetic_order": "none"}, "notes_on_the_results": {"notes": ["Within 1.5 eV of the Fermi level the density of states, per eV and atom and averaged over about 0.1 eV, is highest (0.50) at the lower end of that range. Within 1.5 eV of the Fermi level it is lowest (0.18) at +0.75 eV."]}, "run_times": {"this_property": ["Our DFT code, r²SCAN single point with density of states (7 atoms, 486 k-points, 3,179-point k-mesh for the density of states): 39 s on 4 vCPUs (AMD EPYC)."]}}